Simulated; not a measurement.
{"formula": "WRh3", "space_group": "Pmmn", "property": "relaxed structure and formation energy", "method": {"name": "r²SCAN", "program": "dft", "known_error": "On alloys and other crystals with few anions or none in our tests, it missed measured formation enthalpies by 0.05 eV per atom and volumes by 1.5% on average. Its competing phases and elements may have used any of our builds. Put on one zero, their energies agreed within 0.13 meV per atom in nine of ten, but about one magnetic run in fifty ended in another state."}, "notes": ["A learned potential took the relaxation's first steps, and DFT finished it. No distortion of lower symmetry was looked for, except any that an order of spins or orbitals brings, so the crystal may be unstable against one.", "The values with spin–orbit coupling rest on a further run, with no atom moved. All the others leave it out.", "The hull is built from a list of measured and predicted phases of these elements, in the same method. Most of those were relaxed by a learned potential and then loosely by DFT, which in a few left the potential's cell as it was.", "In our tests the cohesive energies of 22 transition metals missed by 0.4 eV per atom on average, and a compound carries its elements' errors in proportion.", "The states at the Fermi level are averaged over about 0.1 eV.", "A label such as Rh1 counts that element's sites, in the structure's order.", "The formation energy is relative to bcc W and fcc Rh."], "caution": "Some of these results are doubtful; see the notes after them.", "structure": {"origin_choice": 2, "cell": {"a": 4.32, "b": 5.474, "c": 4.761}, "sites": [["W", "2a", 0.25, 0.25, 0.1693], ["Rh", "2b", 0.25, 0.75, 0.163], ["Rh", "4e", 0.25, 0.004, 0.67]], "relaxed_in": "r²SCAN", "before_relaxation": {"source": "a calculated one from the Alexandria database", "space_group": "Pmmn", "origin_choice": 2, "cell": {"a": 4.361, "b": 5.533, "c": 4.801}, "sites": [["W", "2a", 0.25, 0.25, 0.1692], ["Rh", "2b", 0.25, 0.75, 0.1633], ["Rh", "4e", 0.25, 0.0041, 0.6701]]}}, "values": {"formation_energy_eV_per_atom": -0.268, "energy_above_hull_meV_per_atom": 12, "cohesive_energy_eV_per_atom": 6.34, "band_gap_eV": 0.0, "states_at_fermi_level_per_eV_per_atom": 0.85, "unenhanced_sommerfeld_coefficient_mJ_per_K2_per_mol_of_atoms": 2.0, "density_g_per_cm3": 14.53, "volume_Å3_per_atom": 14.07, "magnetic_order": "none", "formation_energy_with_spin_orbit_eV_per_atom": -0.26, "band_gap_with_spin_orbit_eV": 0.0, "states_at_fermi_level_with_spin_orbit_per_eV_per_atom": 0.86, "dimensions_of_bonding": 3, "is_polar": false, "nearest_neighbours_Å": {"Rh–Rh": 2.67, "W–Rh": 2.68}, "neighbours": {"W": "12 Rh (6 at 2.68, 2 at 2.73 and 4 at 2.74 Å) [anticuboctahedron]", "Rh1": "8 Rh (4 at 2.67, 2 at 2.73 and 2 at 2.79 Å) and 4 W (2 at 2.68 and 2 at 2.74 Å) [anticuboctahedron]", "Rh2": "8 Rh at 2.67 to 2.79 Å and 4 W (2 at 2.68, 1 at 2.73 and 1 at 2.74 Å) [anticuboctahedron]"}, "shortest_distances_of_other_pairs_Å": {"W–W": 3.84}, "lowest_mixture_of_other_formulas": [{"formula": "WRh5", "space_group": "Cmmm", "share_of_atoms": 0.5, "formation_energy_eV_per_atom": -0.202, "structure_is_from": "Alexandria"}, {"formula": "WRh2", "space_group": "Pnma", "share_of_atoms": 0.5, "formation_energy_eV_per_atom": -0.264, "structure_is_from": "Alexandria"}], "energy_above_that_mixture_meV_per_atom": -35}, "measured": ["Measured on Rh3W (P63/mmc): volume 14.00 Å³/atom (diffraction)."], "notes_on_the_results": {"notes": ["The crystal lies 12 meV per atom above another structure of this formula, a measured one (COD 1523678) in space group P6_3/mmc. That structure has a formation energy of −0.280 eV per atom and 14.0 Å³ per atom, and is listed with 8 atoms in its primitive cell. On its own mesh of k-points, that structure's gap is zero in r²SCAN.", "No lower state came from starting with parallel or opposed spins."]}, "run_times": {"relaxation_and_ground_state": ["The learned potential PET-MAD, first guess at the structure, which DFT may not use (8 atoms): 10 s on 4 vCPUs (Intel Xeon).", "r²SCAN single point, 19 runs (8 atoms): from 10 s (300 k-points, light settings) to 55 s (300 k-points, spin-polarised, light settings) on 4 vCPUs (Intel Xeon), summing to 11 min.", "r²SCAN single point (16 atoms, 150 k-points, spin-polarised, light settings): 11 s on 16 vCPUs (AMD EPYC).", "r²SCAN relaxation, 2 runs (8 atoms): 6 s (336 k-points, 6 steps) and 14 s (784 k-points, 4 steps) on 16 vCPUs.", "r²SCAN single point with band energies (8 atoms, 420 k-points, bands at 320 k-points): 9 s on 16 vCPUs (AMD EPYC).", "r²SCAN single point with density of states (8 atoms, 216 k-points, 1,728-point k-mesh for the density of states): 8 s on 16 vCPUs (AMD EPYC).", "r²SCAN+SOC single point with density of states (8 atoms, 216 k-points, 1,728-point k-mesh for the density of states): 21 s on 16 vCPUs (AMD EPYC).", "Together these used 61 vCPU-minutes."]}}